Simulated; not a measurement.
{"formula": "Cs2CaBr4", "space_group": "I4/mmm", "property": "spin–orbit splittings at the band edges", "method": {"name": "r²SCAN with spin–orbit coupling", "program": "dft", "known_error": "In our tests on 11 semiconductors with no atom heavier than tellurium, r²SCAN's split-off energies were typically 5% under the measured ones (in Carrier and Wei, arXiv:cond-mat/0403409), while its gaps are usually too narrow, and its spin splittings have had only one test against measurement (Sakano et al., arXiv:1205.3005)."}, "notes": ["The bands, and so the gap, were made self-consistent with spin–orbit coupling, with no atom moved.", "The crystal has an inversion, which with time reversal keeps every level twofold, so no band's spins are split.", "Coordinates of k are in the reciprocal axes of the conventional cell.", "The remaining notes are on the crystal's structure and ground state.", "The gap of a halide in r²SCAN+rVV10 is typically 25 to 35% too narrow, by our tests."], "structure": {"cell": {"a": 5.612, "c": 17.906}, "sites": [["Cs", "4e", 0, 0, 0.3584], ["Ca", "2a", 0, 0, 0], ["Br", "4c", 0, 0.5, 0], ["Br", "4e", 0, 0, 0.1605]], "relaxed_in": "r²SCAN+rVV10", "starting_structure": "a calculated one from the Materials Project"}, "values": {"r²SCAN_gap_without_the_coupling_eV": 5.13, "r²SCAN_gap_with_the_coupling_eV": 5.06, "valence_top_at": "zone-boundary point k = (0.5, 0.5, 0)", "conduction_bottom_at": "Γ", "valence_spin_splitting_meV": 0, "valence_spin_splitting_coefficient_α_eV_Å": 0, "conduction_spin_splitting_meV": 0, "conduction_spin_splitting_coefficient_α_eV_Å": 0}, "ground_state": {"method": "r²SCAN+rVV10", "program": "dft", "energy_above_hull_meV_per_atom": 8, "magnetic_order": "none"}, "notes_on_the_results": {"notes": ["Without the coupling, neither edge is a threefold level that lies clear of the other bands, so no split-off energy is given."]}, "run_times": {"this_property": ["r²SCAN single point, 2 runs (7 atoms): 5 s (32 k-points) and 8 s (147 k-points) on 4 vCPUs (Intel Xeon).", "r²SCAN single point with band energies, 2 runs (7 atoms, 32 k-points): 8 s (bands at 14 k-points) and 13 s (bands at 50 k-points) on 4 vCPUs (Intel Xeon).", "r²SCAN+SOC single point with band energies (7 atoms, 32 k-points, with a search for the band edges over many further k-points): 13 s on 16 vCPUs (Intel Xeon).", "Together these used 5.7 vCPU-minutes."]}}